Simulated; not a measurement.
{"formula": "Mg2InSbN4", "space_group": "Pmn2_1", "property": "point defect", "of": {"defect": "Sn on In's site"}, "method": {"name": "DD-RSH-CAM supercell at one k-point, with the atoms held where r²SCAN left them after a search in PBEsol, and corrected for its size", "program": "VASP 6.6.1, with our DFT code for the band gap and the permittivities, and pydefect 0.10.1 for the correction", "known_error": "Seventeen donors' levels were 0.19 eV from measured ones on average, but the six deeper than 0.1 eV were 0.4 off and the worst 1.7."}, "notes": ["Charges from +1 to −1 were calculated, in a supercell of 64 atoms whose images lie 10.6 Å apart. There, at one mean-value k-point, away from Γ, VASP relaxed eleven defect structures with PBEsol, and then, with r²SCAN, the best at each charge that the defect held. A relaxation stops, often at its first step in the second functional, once it is predicted to gain under 4 meV more in the first or 8 meV in the second, and that gain is counted. One that runs out of steps may have up to 50 meV left. The size correction (after Kumagai and Oba) uses a static permittivity of 8.4 to 10.4 by axis.", "Only the nearest neighbours are listed, so longer bonds may be left out.", "A shallow level's depth isn't the hybrid's own, since the model takes its mass and permittivity from the study in r²SCAN.", "The remaining notes are on the crystal's structure and ground state.", "The gap in r²SCAN is typically 20 to 30% too narrow, by our tests."], "caution": "Some of these results are doubtful; see the notes after them.", "structure": {"cell": {"a": 6.831, "b": 5.943, "c": 5.486}, "sites": [["Mg", "4b", 0.2492, 0.167, 0], ["In", "2a", 0, 0.3351, 0.4989], ["Sb", "2a", 0, 0.6701, 0.9952], ["N", "2a", 0, 0.349, 0.1022], ["N", "2a", 0, 0.6779, 0.632], ["N", "4b", 0.2355, 0.8337, 0.1177]], "relaxed_in": "r²SCAN", "starting_structure": "a calculated one from the Alexandria database"}, "values": {"host_band_gap_eV": 2.7, "stable_charges": [1, 0], "transition_levels": [{"charges": "+1/0", "above_valence_band_eV": 2.67, "below_conduction_band_eV": 0.03, "kind": "shallow donor"}]}, "ground_state": {"method": "r²SCAN", "program": "our DFT code", "energy_above_hull_meV_per_atom": 7, "magnetic_order": "none"}, "notes_on_the_results": {"notes": ["VASP then ran DD-RSH-CAM on two of the defect's structures and on the perfect cell, with the atoms held. Those are the states that were stable in r²SCAN or might become so, and the hybrid hasn't tested any other charge. The valence-band top is the perfect cell's highest level, moved by r²SCAN's step from its k-point to the true top, and the gap of 2.7 eV is DD-RSH-CAM's by our DFT code. These values leave out spin–orbit coupling, which hardly changes the ground state's gap. DD-RSH-CAM's share of exact exchange falls from 100% at short range to 18% at long range, which is the inverse of the crystal's electronic permittivity, and is half way between at 0.4 Å.", "As the Fermi level rises through the gap, the defect's charge goes from +1 to 0. (+1/0) is shallow: no deeper state of its electron was found, and a hydrogen-like model with a calculated band mass of 0.18 free-electron masses binds it by roughly 0.028 eV. No negative state was found to be stable in the gap.", "Counting from the valence-band top, the study from r²SCAN's energies, in HSE06's gap of 2.2 eV, has (+1/0) shallow, about 0.028 eV from the conduction-band bottom by a hydrogen-like model.", "At a charge of +1, it has 4 N at 2.09 Å, where In had 4 N at 2.17 Å.", "In DD-RSH-CAM some of the charge is in a band at a charge of 0, so that state is left out.", "At a charge of −1 the extra electrons spread widely from each of the search's usual starting structures that settled in PBEsol, whose conduction band lies too low. So four distorted starting structures were relaxed again at a k-point where that band lies 0.92 eV higher. The lowest structure that kept those electrons localised was relaxed in r²SCAN at the usual k-point, but gave no such state there. A DX centre isn't ruled out.", "These further numbers aren't settled. A state at a charge of 0 isn't counted, since some of the charge is in a band. If it is counted, then by DD-RSH-CAM's own states, at +1 and 0, (+1/0) lies 0.46 eV inside the conduction band. The energy of so spread an electron depends on the cell. At its one k-point, the perfect crystal's lowest empty level lies 1.06 eV above the conduction-band bottom, and the electron gains up to 0.34 eV by exchange with itself."]}, "run_times": {"this_property": ["Our DFT code, r²SCAN DFPT permittivity and Born charges with their ground state (16 atoms, 72 k-points, 336-point k-mesh for the density and further k-points of its own for the field's response): 92 s on 16 vCPUs (AMD EPYC).", "Our DFT code, RPA@r²SCAN dielectric matrix at one q-point with its ground state (16 atoms, 2 k-points, 929 empty bands, 150 eV screening cutoff): 16 s on 16 vCPUs (AMD EPYC).", "Our DFT code, DD-RSH-CAM single point (16 atoms, 54 k-points): 46 s on 16 vCPUs (AMD EPYC).", "Our DFT code, r²SCAN single point (16 atoms, 48 k-points): 11 s on 4 vCPUs (AMD EPYC).", "Our DFT code, HSE06 single point (16 atoms, 54 k-points): 61 s on 16 vCPUs (AMD EPYC).", "Our DFT code, r²SCAN single point with band energies (16 atoms, 108 k-points, bands at 4 k-points): 18 s on 4 vCPUs (AMD EPYC).", "Our DFT code, r²SCAN DFPT Γ-point phonons, permittivity and Born charges with their ground state (16 atoms, 72 k-points, 336-point k-mesh for the density and further k-points of its own for the field's response): 2.9 min on 16 vCPUs (AMD EPYC).", "pydefect, finite-size charge corrections, 12 runs: 2 to 4 s each on 4 vCPUs (AMD EPYC), summing to 31 s.", "Its runs, timed or not, include those on the perfect crystal, and the semilocal search for the defect's structures."]}}